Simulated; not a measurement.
{"formula": "SnS2", "space_group": "P-3m1", "property": "spin–orbit splittings at the band edges", "method": {"name": "r²SCAN with spin–orbit coupling", "program": "dft", "known_error": "In our tests on 11 semiconductors with no atom heavier than tellurium, r²SCAN's split-off energies were typically 5% under the measured ones (in Carrier and Wei, arXiv:cond-mat/0403409), while its gaps are usually too narrow, and its spin splittings have had only one test against measurement (Sakano et al., arXiv:1205.3005)."}, "notes": ["The bands, and so the gap, were made self-consistent with spin–orbit coupling, with no atom moved.", "The crystal has an inversion, which with time reversal keeps every level twofold, so no band's spins are split.", "Coordinates of k are in the reciprocal axes of the conventional cell.", "The remaining notes are on the crystal's structure and ground state.", "The gap in r²SCAN+rVV10 is typically 20 to 30% too narrow, by our tests."], "structure": {"cell": {"a": 3.661, "c": 5.965}, "sites": [["Sn", "1a", 0, 0, 0], ["S", "2d", "1/3", "2/3", 0.2455]], "relaxed_in": "r²SCAN+rVV10", "starting_structure": "a calculated one from the Materials Project"}, "values": {"r²SCAN_gap_without_the_coupling_eV": 1.75, "r²SCAN_gap_with_the_coupling_eV": 1.75, "valence_top_at": "near k = (0.07, 0.07, 0)", "conduction_bottom_at": "near k = (0, 0.46, 0.32)", "valence_spin_splitting_meV": 0, "valence_spin_splitting_coefficient_α_eV_Å": 0, "conduction_spin_splitting_meV": 0, "conduction_spin_splitting_coefficient_α_eV_Å": 0}, "measured": ["The measured band gap is 2.34 eV, an indirect gap, extrapolated to 0 K, by optical absorption, on a single crystal, taken here to be of the form with space group P-3m1 (Kudrynskyi et al., Advanced Functional Materials, 2020).", "A measured gap includes the effects of vibrations and of spin–orbit coupling, which usually narrow it, and an optical one is lower again by the exciton's binding. Where the gap is indirect, a value that isn't said to be direct or indirect may be the lowest direct gap."], "ground_state": {"method": "r²SCAN+rVV10", "program": "dft", "energy_above_hull_meV_per_atom": 0, "magnetic_order": "none"}, "notes_on_the_results": {"notes": ["Without the coupling, neither edge is a threefold level that lies clear of the other bands, so no split-off energy is given."]}, "run_times": {"this_property": ["r²SCAN single point, 2 runs (3 atoms): 2 s (196 k-points) and 5 s (700 k-points) on 4 vCPUs (AMD EPYC).", "r²SCAN single point with band energies, 3 runs (3 atoms, 196 k-points): from 2 s (bands at 15 k-points) to 4 s (bands at 32 k-points) on 4 vCPUs, summing to 10 s.", "r²SCAN+SOC single point with band energies (3 atoms, 196 k-points, with a search for the band edges): 47 s on 4 vCPUs (Intel Xeon).", "Together these used 4.3 vCPU-minutes."]}}